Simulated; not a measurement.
{"material": "amorphous Ta₅₈Ge₃₀Zr₁₂ oxide", "nominal_atomic_percent": {"Ge": 9.12, "O": 69.6, "Ta": 17.63, "Zr": 3.65}, "how_its_cells_were_made": "The learned potential PET-MAD-S 1.6 cooled 6 melts of about 102 atoms (starting temperature 4100 to 4300 K) at 89 to 95 K/ps, with its pressure corrected to DFT's, to 45% of their starting temperature, and then to 300 K in a few ps. VASP, in r²SCAN+rVV10 without spin, then relaxed each glass's atoms and volume at 0 K. Springs kept the hot anions from pairing. So fast a quench leaves more disorder than a real glass has, and the composition may really crystallise or unmix.", "cell": "Number 2 of 6. One cell's values scatter about the glass's.", "atoms_in_the_cell": {"Ge": 9, "O": 69, "Ta": 18, "Zr": 3}, "structure": {"method": "A learned potential's quench, last relaxed in r²SCAN+rVV10 by our DFT code.", "cubic_cell_side_angstrom": 11.461, "positions_angstrom": {"Ge": [[3.19, 10.99, 5.36], [3.41, 2.44, 2.53], [4.66, 4.9, 1.06], [7.5, 1.1, 1.07], [2.63, 8.0, 5.37], [1.88, 9.07, 10.78], [7.94, 1.99, 3.97], [3.71, 5.22, 9.86], [0.45, 5.39, 10.58]], "O": [[1.66, 0.4, 5.58], [6.47, 4.93, 0.77], [7.04, 10.13, 7.39], [8.81, 8.49, 8.54], [11.1, 7.75, 7.3], [4.2, 5.05, 8.2], [3.2, 9.05, 9.68], [8.58, 8.59, 5.77], [6.24, 8.4, 3.12], [4.72, 6.37, 2.18], [10.78, 10.06, 4.83], [6.07, 1.39, 8.08], [2.82, 5.28, 1.08], [1.03, 8.27, 4.75], [9.04, 6.19, 1.96], [4.69, 3.55, 2.22], [2.33, 7.74, 0.4], [6.72, 11.13, 1.57], [6.64, 1.4, 4.94], [6.72, 1.82, 11.08], [4.54, 3.96, 10.87], [9.57, 7.64, 10.88], [0.45, 3.89, 0.04], [1.8, 3.1, 2.34], [7.4, 2.29, 2.33], [9.3, 0.87, 3.9], [3.82, 2.97, 6.57], [3.37, 2.08, 4.24], [6.06, 7.66, 5.73], [8.8, 2.51, 8.53], [2.03, 4.39, 5.42], [0.39, 8.8, 9.88], [4.5, 6.52, 10.7], [1.42, 6.2, 2.89], [3.6, 1.02, 1.54], [5.92, 7.89, 8.42], [10.7, 4.33, 2.74], [6.95, 4.51, 9.19], [0.06, 6.26, 0.64], [9.89, 6.04, 4.93], [10.4, 0.92, 6.49], [2.77, 6.74, 6.55], [11.33, 9.08, 1.27], [8.75, 3.48, 11.01], [0.52, 11.29, 3.03], [3.66, 7.54, 4.0], [7.23, 5.8, 3.83], [4.77, 5.32, 5.07], [3.58, 10.82, 3.68], [5.85, 10.4, 9.98], [6.55, 3.56, 6.5], [9.17, 0.96, 0.56], [2.02, 10.52, 0.31], [10.45, 8.02, 3.28], [8.58, 0.13, 9.55], [4.44, 0.37, 6.2], [4.59, 9.59, 1.18], [11.05, 1.82, 9.52], [8.56, 9.02, 1.59], [2.18, 9.01, 2.56], [3.17, 9.45, 6.16], [0.32, 2.31, 4.55], [8.02, 6.26, 7.25], [1.13, 2.55, 7.28], [8.59, 3.52, 4.46], [10.06, 3.92, 6.92], [6.49, 8.15, 0.06], [1.97, 5.42, 9.7], [10.79, 5.87, 9.33]], "Ta": [[3.57, 5.02, 6.4], [5.72, 6.83, 4.13], [10.46, 7.78, 9.08], [1.91, 2.5, 5.49], [9.09, 5.16, 3.58], [9.36, 1.76, 10.26], [6.88, 3.77, 10.85], [2.86, 7.08, 2.1], [6.89, 11.27, 8.78], [10.73, 2.35, 7.62], [5.48, 1.97, 6.39], [3.23, 10.64, 1.79], [9.92, 7.71, 1.21], [0.82, 4.62, 1.82], [0.36, 9.37, 3.08], [11.0, 0.48, 4.63], [6.7, 9.21, 1.52], [7.39, 8.07, 7.2]], "Zr": [[5.06, 8.41, 10.07], [8.07, 4.32, 7.47], [10.37, 7.98, 5.44]]}}, "density": {"method": "The volume that VASP's r²SCAN+rVV10 gave after the learned potential's quench.", "known_error": "It was 4% from the measured density (root mean square) in 45 oxide glasses and dense films.", "g_per_cm3": 5.83}, "thermal_conductivity": {"method": "Calculated by the harmonic theory of Allen and Feldman, in r²SCAN+rVV10 without spin, by our plane-wave PAW DFT code. That relaxed the cell's atoms again at its volume, to 0.003 eV/Å, and found its force constants by perturbation theory, at 500 eV and Γ. They were interpolated to 4×4×4 wavevectors, with the long-ranged forces of the Born charges. A mode's diffusivity sums its couplings to the others by the heat flux, and we gave that sum's delta function a Gaussian's standard deviation of 1.1 meV, which is four spacings of the lower half of the modes. The modes have Bose–Einstein statistics, and the structure is frozen at every temperature. Anharmonicity, the long free paths of sound waves, any electrons' heat and a film's interfaces are left out.", "known_error": "It usually reads low, and it failed its check on films. For about 55 bulk oxide glasses at room temperature, it gave a median 0.8 of the measured value, and 0.65 to 1.1 for eight in ten. About a quarter of those were measured as diffusivities, which we multiplied by our own heat capacities. For 19 oxide and nitride films the median was 0.8 too, but that range was 0.5 to 1.6, and it predicted the changes between one laboratory's films no better than assuming none. In–Zn and In–Ga–Zn oxides read 0.45 to 0.75, and no oxide of Hf or Zr could be checked. Other temperatures are nearly unchecked, and the cold values can be much lower still, as Si₃N₄'s was at 100 K.", "at_300_k_w_per_m_k": 0.526, "along_x_y_and_z_at_300_k_w_per_m_k": [0.538, 0.534, 0.504], "by_temperature_w_per_m_k": {"100 K": 0.306, "150 K": 0.391, "200 K": 0.45, "250 K": 0.493, "300 K": 0.526, "400 K": 0.57, "500 K": 0.596, "600 K": 0.613}}, "dielectric_response": {"method": "Perturbation theory in r²SCAN+rVV10 by our DFT code, on a shifted 2×2×2 mesh, with the ions' part from the harmonic modes at Γ. One soft mode can dominate that part in a cell.", "known_error": "These weren't themselves checked against measurements. In 356 oxide cells both constants were a median 2% above those of a method in VASP, whose static constant erred by about 25% against measured oxides. That one was 1.6 to 1.8 times too high for five of nine films with much La or Zr, and only 0.4 to 0.6 of the four highest measured constants, those of Nb₂O₅, SrTa₂O₆, LaLuO₃ and a bismuth borate.", "electronic_dielectric_constant": 3.52, "static_dielectric_constant": 12.4, "mean_born_charges_e": {"Ge": 3.77, "O": -2.18, "Ta": 5.62, "Zr": 5.23}}, "run_times": ["r²SCAN+rVV10 relaxation, perturbation theory with a field and Allen–Feldman sums in our DFT code (99 atoms): 546 s on 16 vCPUs (AMD EPYC)."]}